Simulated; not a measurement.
{"formula": "Fe5(PO4)4", "space_group": "P-1", "property": "effective masses", "method": {"name": "r²SCAN+U without spin–orbit coupling or phonons, as the bare bands' conductivity masses, averaged over each edge's carriers at 300 K", "program": "The DFT code and BoltzTraP2 26.3.1"}, "notes": ["A carrier's mass is the harmonic mean over directions.", "The distance to the next band is the least at one k-point, among the states within 0.1 eV of the edge.", "The moments are held in their order, which a real crystal may have lost at 300 K. Another order, even of nearly the same energy, can halve or double a heavy mass.", "Values are capped at 50 mₑ. A heavier mass is only rough, and the interpolation's noise can make it far too light.", "These masses can depend strongly on the U, and with the same U two codes differed by a quarter in one of our tests. Real carriers in such a crystal may hop as small polarons, which are left out.", "The remaining notes are on the crystal's structure and ground state.", "In our tests on oxides, the gap in r²SCAN with a U missed measured ones by 0.5 eV on average, and was about as often too wide as too narrow.", "r²SCAN+U can choose the wrong magnetic order, or give one to a crystal that really has none."], "caution": "Some of these results are doubtful; see the notes after them.", "structure": {"cell": {"a": 5.126, "b": 7.943, "c": 8.26, "alpha": 111.87, "beta": 91.4, "gamma": 101.01}, "sites": [["Fe", "1a", 0, 0, 0], ["Fe", "2i", 0.1069, 0.2432, 0.7712], ["Fe", "2i", 0.3506, 0.5827, 0.3339], ["P", "2i", 0.1444, 0.2029, 0.4316], ["P", "2i", 0.3615, 0.6949, 0.9791], ["O", "2i", 0.0634, 0.0194, 0.2705], ["O", "2i", 0.0877, 0.751, 0.4564], ["O", "2i", 0.2147, 0.6626, 0.1329], ["O", "2i", 0.2349, 0.8208, 0.9198], ["O", "2i", 0.2759, 0.3556, 0.3752], ["O", "2i", 0.3328, 0.502, 0.8288], ["O", "2i", 0.3363, 0.2243, 0.9588], ["O", "2i", 0.34, 0.1806, 0.5675]], "relaxed_in": "r²SCAN+U (U = 2.5 eV on Fe)", "starting_structure": "a calculated one from the Materials Project"}, "values": {"electron_mass_mₑ": "over 50", "electron_masses_by_direction_mₑ": {"at 16° from c": 47, "at 19° from [011]": "over 50", "normal to the bc plane": "over 50"}, "electron_density_of_states_mass_mₑ": 19, "effective_density_of_conduction_states_at_300_K_per_cm3": 2.2e+21, "distance_to_the_next_conduction_band_of_its_spin_eV": 0.01, "hole_mass_mₑ": "over 50", "hole_masses_by_direction_mₑ": {"at 4° from b": "over 50", "at 14° from the normal to the bc plane": "over 50", "at 7° from the normal to the ab plane": "over 50"}, "hole_density_of_states_mass_mₑ": 30, "effective_density_of_valence_states_at_300_K_per_cm3": 4.2e+21, "distance_to_the_next_valence_band_of_its_spin_eV": 0.0}, "ground_state": {"method": "r²SCAN+U", "program": "dft", "energy_above_hull_meV_per_atom": 20, "magnetic_order": "antiferromagnetic"}, "notes_on_the_results": {"notes": ["Electrons: 47.4 mₑ at 16° from c, 70 at 19° from [011] and 3600 normal to the bc plane, with a harmonic mean of 84. Their density-of-states mass, with all bands and valleys, is 19.5 mₑ. At the edge's own wavevector, the next band of its spin lies 0.08 eV higher. Among the states within 0.1 eV of the edge, that vertical distance falls to about 0.01 eV.", "Holes: 180 mₑ at 4° from b, 420 at 14° from the normal to the bc plane and 2700 at 7° from the normal to the ab plane, with a harmonic mean of 360. Their density-of-states mass, with all bands and valleys, is 30.4 mₑ. At the edge's own wavevector, the next band of its spin lies 0.03 eV lower. Among the states within 0.1 eV of the edge, that vertical distance falls to zero.", "The magnetic cell is twice as large as the crystal's primitive cell. That folds the bands, so the next band can be the same one, brought from another wavevector."], "on_the_method": {"known_error": "We have no test on magnets or on bands as narrow as its electrons' and holes', whose masses depend strongly on the functional and the U, and whose real carriers often hop as small polarons."}}, "run_times": {"this_property": ["r²SCAN+U single point with band energies, 5 runs (50 atoms, 72 k-points, spin-polarised): from 89 s (bands at 1 k-point) to 10 min (bands at 320 k-points) on 16 vCPUs (AMD EPYC), summing to 24 min.", "BoltzTraP2, band interpolation and Boltzmann transport (50 atoms, 18 bands, 51 irreducible k-points): 4 s on 4 vCPUs (AMD EPYC).", "Together these used 6.3 vCPU-hours."]}}